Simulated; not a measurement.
{"formula": "Nb2O(PO4)2", "space_group": "Cmce", "property": "refractive index and optical absorption", "method": {"name": "r²SCAN by independent particles, moved to HSE06's gap, without excitons, local fields, phonons or spin–orbit coupling", "program": "dft", "known_error": "We have no test on magnets, and in our tests on 54 other crystals with direct gaps over 1.2 eV, it missed the refractive index measured below the gap by 3% on average."}, "notes": ["In a magnet one shift for all transitions is crude, and those within an ion's own shell, which colour many such crystals, are missing.", "The onsets share the error of HSE06's gap. In our one test on a magnet of a 4d or 5d metal HSE06's gap was about 2 eV wider than the measured one, and in 44 magnetic insulators of 3d metals it missed by 0.7 eV on average.", "The remaining notes are on the crystal's structure and ground state.", "r²SCAN can choose the wrong magnetic order, or give one to a crystal that really has none."], "caution": "The crystal's structure or ground state is in some doubt; see the notes after the results.", "values": {"refractive_index_at_long_wavelengths": 2.36, "electronic_permittivity": 5.84, "refractive_index_at_589_nm": 3.92, "refractive_index_at_589_nm_by_polarisation": {"along a": 2.37, "along b": 6.42, "along c": 2.97}, "birefringence_at_long_wavelengths": 1.175, "birefringence_at_589_nm": 4.055, "abbe_number": null, "onset_of_direct_absorption_at_1_per_μm_eV": 1.84, "onset_above_band_gap_eV": 0.2, "onset_of_direct_absorption_at_10_per_μm_eV": 1.94, "direct_absorption_at_589_nm_per_μm": 34, "efficiency_of_an_ideal_solar_cell_0.5_μm_thick_by_direct_absorption_percent": 23.4}, "structure": {"cell": {"a": 6.542, "b": 8.58, "c": 11.707}, "sites": [["Nb", "8f", 0, 0.2038, 0.0584], ["P", "8f", 0, 0.1061, 0.3513], ["O", "4a", 0, 0, 0], ["O", "8f", 0, 0.0643, 0.6218], ["O", "8f", 0, 0.1346, 0.2245], ["O", "16g", 0.1765, 0.1962, 0.4135]], "relaxed_in": "r²SCAN", "starting_structure": "a calculated one from the Materials Project"}, "ground_state": {"method": "r²SCAN", "program": "dft", "energy_above_hull_meV_per_atom": 73, "magnetic_order": "antiferromagnetic"}, "notes_on_the_results": {"notes": ["Every transition is moved up by 0.74 eV, which makes the least direct gap 1.73 eV, as in HSE06. The band gap in HSE06 is 1.64 eV, and without phonons nothing is absorbed between the two.", "The transition across r²SCAN's least direct gap is forbidden or nearly so: its Kane energy 2|p|²/m is under 0.01 eV. No transition at that point up to 3.0 eV higher has a mean Kane energy of 1 eV.", "Some polarisation reaches 1 per μm at 1.83 eV, and at 1.91 eV all of them do, a spread of 0.09 eV. By axis, it is first reached at 1.91 eV along a, 1.83 eV along b and 1.84 eV along c.", "Up to 9 eV, the mean ε₂, smoothed by 0.1 eV, has peaks of 16 at 2.2 eV, 0.30 at 3.5 eV, 3.5 at 6.3 eV and 3.6 at 7.4 eV.", "Light of 589 nm lies above the direct gap, so the index there is the real part of a complex one, which we haven't tested and which can change fast with the wavelength. The mean index doesn't rise from 656 nm to 486, where it is 3.62 and 1.39, so it has no Abbe number.", "The mean indices, the absorption, its onsets and the efficiency are from n and k averaged over the three principal polarisations, whose permittivities are the eigenvalues of the complex tensor. The electronic permittivity is the mean of those eigenvalues in the static limit, and so needn't be the mean index squared. At 589 nm the three polarisations have indices of 2.37, 2.97 and 6.42, and coefficients 4πk/λ of 13, 20 and 68 per μm. Where the polarisations differ much, a real film or powder can be far from their mean, depending on its grains' size and orientation.", "Sunlight (AM1.5G) offers 24.3 mA/cm² above the band gap of 1.64 eV, of which a film 500 nm thick on a mirror, with no reflection at its front, absorbs 19.0 by direct transitions. With only the radiative loss of a perfect absorber with that gap, a film's efficiency would be 23.4%.", "The remaining notes are on the crystal's structure and ground state.", "Without a U, the gap in r²SCAN of a compound with moments on an open d shell can be several times too narrow."]}, "run_times": {"this_property": ["HSE06 single point with band energies (52 atoms, 18 k-points, bands at 7 k-points, spin-polarised): 62 s on 32 vCPUs (AMD EPYC).", "r²SCAN single point with independent-particle optics (52 atoms, 72 k-points, 36-point k-mesh for the optics, 365 bands, k·p interpolation between the k-points, spin-polarised): 2.2 min on 16 vCPUs (AMD EPYC).", "r²SCAN single point with independent-particle optics (52 atoms, 72 k-points, 1 k-point for the optics, 105 empty bands, spin-polarised): 59 s on 16 vCPUs (AMD EPYC).", "Together these used 84 vCPU-minutes."]}}